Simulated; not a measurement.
{"formula": "CuHgSI", "space_group": "Pna2_1", "property": "large polarons", "method": {"name": "r²SCAN+rVV10, by Fröhlich's model and Feynman's solution of it, from the band masses, the Born charges and the vibrations at Γ, with the response to a field in r²SCAN", "program": "dft", "known_error": "In our tests on six simple semiconductors and halides, the electrons' coupling lay within 20% of the value that follows from measurements in five (listed by Devreese, arXiv:cond-mat/0004497) and was half of it in CuCl (whose measured phonon we took from memory), and holes, edges of d or f bands and compounds of Pb, Bi or Po weren't tested."}, "notes": ["Spin–orbit coupling is left out. Where an edge is made of the levels of Hg or I, other than s levels, it can change that carrier's mass severalfold, and the other values change with the mass.", "Masses are in electron masses, at the polar phonons' energy from each band edge, and α is the Fröhlich coupling. The model leaves out short-range forces, which can trap a carrier whatever its α.", "The remaining notes are on the crystal's structure and ground state.", "r²SCAN binds monovalent Cu in halides too weakly against divalent Cu and the metal, by 0.3 to 0.5 eV for each Cu atom in our tests against measurement. So it makes the real CuCl, CuBr and CuI unstable, and halides with less Cu too stable.", "r²SCAN+rVV10 puts Cu's and Ag's filled d levels too high, so such a compound's gap is typically 0.6 to 1.1 eV too narrow, and can close."], "caution": "Some of these results are doubtful; see the notes after them.", "structure": {"cell": {"a": 7.086, "b": 8.372, "c": 6.96}, "sites": [["Cu", "4a", 0.0757, 0.1402, 0], ["Hg", "4a", 0.0266, 0.5386, 0.1155], ["S", "4a", 0.1187, 0.6598, 0.4136], ["I", "4a", 0.086, 0.1259, 0.3849]], "relaxed_in": "r²SCAN+rVV10", "starting_structure": "a measured one from the Crystallography Open Database"}, "values": {"electron_frohlich_coupling": null, "electron_polaron_binding_meV": null, "electron_polaron_mass_m_e": null, "hole_frohlich_coupling": null, "hole_polaron_binding_meV": null, "hole_polaron_mass_m_e": null, "mean_longitudinal_polar_phonon_meV": null}, "ground_state": {"method": "r²SCAN+rVV10", "program": "dft", "energy_above_hull_meV_per_atom": 19, "magnetic_order": "none"}, "notes_on_the_results": {"notes": ["A polar vibration is so soft that the coupling depends on small errors in the forces. The lowest polar one lies at 27 cm⁻¹, and its kinetic energy is 77% Hg and 12% I. Adding (2.5 meV)² to the square of each vibration's energy changes the coupling by more than our limit of 8%.", "ε∞ is 7.51 and ε₀ is 13.3, and 1/ε∞ − 1/ε₀, as a mean over directions, is 0.0563. The longitudinal polar modes that screen most lie between 4 and 35 meV. One mean stands for them only roughly. Of all this, only ε∞ counts as a value.", "Electrons, at Γ: the conductivity mass is 0.23, and α uses ⟨√m⟩² = 0.23. Summed over the polar modes, α is 1.04, and with a mean phonon of 10 meV the length √(ħ/2mω) is 40.0 Å. The polaron is bound by 10.8 meV, and its mass is 0.28. None of these numbers for the electrons counts as a value, since they rest on that soft vibration.", "Holes, at Γ: the conductivity mass is 0.75, and α uses ⟨√m⟩² = 1.1. Summed over the polar modes, α is 2.28, and with a mean phonon of 10 meV the length √(ħ/2mω) is 18.6 Å. The polaron is bound by 24.3 meV, and its mass is 1.5. With the band's anisotropy, the coupling is taken to add to the polaron's mass as α = 3.34 would in a round band. By direction and band, the masses run from about 0.28 to 2.9 or more, so one mass stands for them only roughly. None of these numbers for the holes counts as a value, since they rest on that soft vibration.", "With so narrow a calculated gap, ε∞ and a light band's mass can be far off, and the polarons' values with them."]}, "run_times": {"this_property": ["r²SCAN+rVV10 finite-difference Γ-point phonons with their ground state (16 atoms, 72 k-points): 2.5 min on 16 vCPUs (AMD EPYC).", "r²SCAN DFPT permittivity and Born charges with their ground state (16 atoms, 72 k-points, further k-points of its own for the field's response): 4.4 min on 16 vCPUs (Intel Xeon).", "r²SCAN+rVV10 single point with band energies (16 atoms, 72 k-points, bands at 56 k-points): 15 s on 16 vCPUs (AMD EPYC).", "Together these used 1.9 vCPU-hours."]}}